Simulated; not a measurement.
{"property": "how strain changes a point defect's energies", "host": "bcc Nb", "formula": "Nb", "defect": "Sn on a site of Nb", "symbol": "Sn_Nb", "method": "Plane-wave PAW DFT, in a supercell of 128 sites with 6×6×6 k-points, Methfessel–Paxton smearing of 0.2 eV and the defect's own symmetry, at 0 K and without vibrations, dispersion or spin–orbit coupling. It started on that site and was rattled and relaxed, and no other site was searched. PBEsol relaxed the atoms to 0.005 eV/Å without strain, and to 0.01 at each strain of the series. r²SCAN and RPBE each moved the atoms again, without strain. Each method has its own lattice and elastic constants, and its cutoff's middle is 390 eV in PBEsol, 450 eV in r²SCAN and 390 eV in RPBE. Each relaxed cell was searched for lower electronic states of that symmetry. A strained one starts from the unstrained structure and magnetic order, so another form may come lower under strain. Dipoles come from the stress less the perfect supercell's, averaged over the defect's own symmetry.", "known_error": "On about 4×4×4 k-points the main method (PBEsol, or RPBE in Fe, Co and Ni) missed 63 measured volumes of solutes and vacancies in elemental metals by just over 25% of their mean size on average, with every clear sign right, which narrowly fails a mark that was set beforehand. It was worst in iron and for both vacancies that were checked, whose contractions came out about twice the measured ones. No compound was checked. The series' departures from straight lines depend on the k-mesh, and are unsure.", "definitions": "Strain and stress are positive in tension. The conventional cell's a lies along x and its b in the plane of x and y, and tensors are listed as xx, yy, zz, yz, xz and xy. The elastic dipole is minus the formation energy's slope in the strain, with the atoms' chemical potentials fixed. The relaxation volume is that energy's slope in the pressure, where 1 Å³ is 6.24 meV/GPa. It's the crystal's change of volume at a fixed number of sites. An atom's listed neighbours are only its nearest, and may leave out bonds that are over about a tenth longer. Under biaxial strain the crystal is a film on the named plane with a free face, and under uniaxial stress a bar along the named direction with free sides, both by linear elasticity.", "notes": ["PBEsol's C44 for niobium is about half the measured one."], "host_crystal": {"space_group": "Im-3m", "a_b_c_Å": {"PBEsol": [3.271, 3.271, 3.271], "r²SCAN": [3.303, 3.303, 3.303], "RPBE": [3.329, 3.329, 3.329]}, "volume_per_atom_Å3": {"PBEsol": 17.51, "r²SCAN": 18.02, "RPBE": 18.45}, "bulk_modulus_GPa": {"PBEsol": 182, "r²SCAN": 175, "RPBE": 163}, "elastic_constants_in_PBEsol_GPa": {"C11": 265, "C12": 141, "C44": 15}}, "structure_in_PBEsol": {"point_group_within_0.04_Å": "m-3m", "in_words": "One Sn has 8 Nb at 2.92 Å and 6 Nb at 3.25 Å, and lies on a site of Nb, which in the perfect crystal has 8 neighbours at a mean 2.83 Å.", "nearest_atoms_Å": ["Sn 0.00 0.00 0.00", "Nb 1.68 1.68 -1.68", "Nb -1.68 -1.68 -1.68", "Nb -1.68 -1.68 1.68", "Nb -1.68 1.68 -1.68", "Nb 1.68 1.68 1.68", "Nb 1.68 -1.68 -1.68", "Nb 1.68 -1.68 1.68", "Nb -1.68 1.68 1.68", "Nb 3.25 0.00 0.00", "Nb -3.25 0.00 0.00", "Nb 0.00 3.25 0.00", "Nb 0.00 0.00 3.25", "Nb 0.00 -3.25 0.00", "Nb 0.00 0.00 -3.25"]}, "Bader_charges_and_volumes_in_PBEsol": "Sn -0.73 e and 21.5 Å³", "elastic_dipole_eV": {"PBEsol": [3.2, 3.2, 3.2, 0.0, 0.0, 0.0], "r²SCAN": [3.2, 3.2, 3.2, 0.0, 0.0, 0.0], "RPBE": [3.2, 3.2, 3.2, 0.0, 0.0, 0.0]}, "relaxation_volume_Å3": {"PBEsol": 2.8, "r²SCAN": 2.9, "RPBE": 3.2}, "slopes_of_the_formation_energy": {"meV_per_%_of_biaxial_strain": {"(1 1 0)": {"PBEsol": -16, "r²SCAN": -15, "RPBE": -17}}, "meV_per_%_of_strain_under_uniaxial_stress": {"[1 0 0]": {"PBEsol": -10, "r²SCAN": -10, "RPBE": -10}}}, "agreement_of_the_methods": "Each of the defect's volumes and slopes has 3 methods. Of the 3 that aren't close to zero, they agree on every sign, and their range is a median 11% of the largest size.", "series_in_PBEsol": {"hydrostatic_pressure": {"volume_change_%": [-1.5, 0.0, 1.5], "pressure_GPa": [2.82, 0.0, -2.65], "defect": {"change_in_formation_energy_meV": [48, 0, -48], "mean_distance_from_Sn_to_its_14_nearest_Nb_Å": [3.04, 3.059, 3.078]}}, "biaxial_strain_on_(1 1 0)": {"strain_%": [-2.0, -1.0, 0.0, 1.0, 2.0], "stress_GPa": [-2.98, -1.47, 0.0, 1.09, 1.8], "volume_change_per_unit_strain": 0.49, "defect": {"change_in_formation_energy_meV": [54, 18, 0, -14, 4], "mean_distance_from_Sn_to_its_14_nearest_Nb_Å": [3.045, 3.052, 3.059, 3.064, 3.069]}}, "uniaxial_stress_along_[1 0 0]": {"strain_%": [-1.0, 0.0, 1.0], "stress_GPa": [-1.64, 0.0, 1.69], "volume_change_per_unit_strain": 0.3, "defect": {"change_in_formation_energy_meV": [9, 0, -11], "mean_distance_from_Sn_to_its_14_nearest_Nb_Å": [3.055, 3.059, 3.062]}}}, "run_times": ["PBEsol relaxation, in the DFT code (128 atoms): 72 s on 32 vCPUs (AMD EPYC).", "PBEsol relaxation and search for lower states of the perfect supercell, in the DFT code (128 atoms): 96 s on 32 vCPUs (AMD EPYC).", "PBEsol relaxation and search for lower states, in the DFT code (128 atoms): 416 s on 32 vCPUs (Intel Xeon).", "PBEsol relaxations and searches for lower states under strain of the perfect supercell, in the DFT code, 3 runs (128 atoms): 195 to 1,196 s each on 32 vCPUs (AMD EPYC).", "PBEsol relaxations and searches for lower states under strain, in the DFT code, 3 runs (128 atoms): 408 to 2,673 s each on 32 vCPUs (AMD EPYC, Intel Xeon).", "r²SCAN relaxation and search for lower states of the perfect supercell, in the DFT code (128 atoms): 121 s on 32 vCPUs (AMD EPYC).", "r²SCAN relaxation and search for lower states, in the DFT code (128 atoms): 683 s on 32 vCPUs (Intel Xeon).", "RPBE relaxation and search for lower states of the perfect supercell, in the DFT code (128 atoms): 129 s on 32 vCPUs (AMD EPYC).", "RPBE relaxation and search for lower states, in the DFT code (128 atoms): 522 s on 32 vCPUs (Intel Xeon)."]}